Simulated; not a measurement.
{"formula": "Fe8O9", "space_group": "P-1", "property": "relaxed structure and formation energy", "method": {"name": "r²SCAN+U (U = 2.5 eV on Fe)", "program": "dft", "known_error": "On oxides and halides with a U in our tests, it missed measured formation enthalpies by 0.03 eV per atom and volumes by 1% on average. Its competing phases and elements may have used any of our builds. Put on one zero, their energies agreed within 0.13 meV per atom in nine of ten, but about one magnetic run in fifty ended in another state."}, "notes": ["DFT took every step of the relaxation. No distortion of lower symmetry was looked for, except any that an order of spins or orbitals brings, so the crystal may be unstable against one.", "The hull is built from a list of measured and predicted phases of these elements, in the same method. Most of those were relaxed by a learned potential and then loosely by DFT, which in a few left the potential's cell as it was.", "The energies of the metals with a U, and of O₂, F₂ and Cl₂, each have a shift that is fitted to measured formation enthalpies.", "A label such as Fe1 counts that element's sites, in the structure's order.", "The formation energy is relative to Fe's fitted energy and O₂'s fitted energy.", "Its gap is called direct or indirect in the zone of the magnetic cell, which is twice as large as the crystal's primitive cell and folds its bands.", "In our tests on oxides, the gap in r²SCAN with a U missed measured ones by 0.5 eV on average, and was about as often too wide as too narrow.", "r²SCAN+U can choose the wrong magnetic order, or give one to a crystal that really has none."], "caution": "Some of these results are doubtful; see the notes after them.", "structure": {"cell": {"a": 6.1, "b": 6.777, "c": 9.145, "alpha": 103.23, "beta": 90.32, "gamma": 102.65}, "sites": [["Fe", "1a", 0, 0, 0], ["Fe", "1d", 0.5, 0, 0], ["Fe", "2i", 0.006, 0.0093, 0.3306], ["Fe", "2i", 0.1641, 0.6582, 0.4374], ["Fe", "2i", 0.1685, 0.6723, 0.779], ["Fe", "2i", 0.1719, 0.6542, 0.1122], ["Fe", "2i", 0.3368, 0.335, 0.8885], ["Fe", "2i", 0.3409, 0.3334, 0.5586], ["Fe", "2i", 0.4879, 0.0194, 0.3329], ["O", "2i", 0.061, 0.3446, 0.0535], ["O", "2i", 0.0681, 0.3364, 0.7216], ["O", "2i", 0.0814, 0.3452, 0.4113], ["O", "2i", 0.2197, 0.9689, 0.1608], ["O", "2i", 0.2363, 0.9892, 0.5076], ["O", "2i", 0.2687, 0.0143, 0.8436], ["O", "2i", 0.3891, 0.6692, 0.6029], ["O", "2i", 0.3929, 0.652, 0.9563], ["O", "2i", 0.4092, 0.6929, 0.2902]], "relaxed_in": "r²SCAN+U (U = 2.5 eV on Fe)", "before_relaxation": {"source": "a calculated one from the Materials Project", "space_group": "P1", "cell": {"a": 6.191, "b": 6.835, "c": 9.262, "alpha": 102.96, "beta": 90.29, "gamma": 103.73}, "sites": [["Fe", "1a", 0, 0, 0], ["Fe", "1a", 0.0008, 0.9972, 0.6701], ["Fe", "1a", 0.1664, 0.6762, 0.4457], ["Fe", "1a", 0.1707, 0.6728, 0.1215], ["Fe", "1a", 0.176, 0.6621, 0.78], ["Fe", "1a", 0.3311, 0.3246, 0.2292], ["Fe", "1a", 0.3344, 0.3309, 0.5568], ["Fe", "1a", 0.3471, 0.3445, 0.8915], ["Fe", "1a", 0.506, 0.9963, 0.6724], ["Fe", "1a", 0.511, 0.9984, 0.0003], ["Fe", "1a", 0.5129, 0.0061, 0.3395], ["Fe", "1a", 0.6729, 0.6686, 0.4534], ["Fe", "1a", 0.68, 0.6725, 0.1175], ["Fe", "1a", 0.8314, 0.3494, 0.8904], ["Fe", "1a", 0.8387, 0.3379, 0.5597], ["Fe", "1a", 0.8444, 0.3258, 0.2276], ["O", "1a", 0.0854, 0.3263, 0.7253], ["O", "1a", 0.1002, 0.3487, 0.059], ["O", "1a", 0.1056, 0.3642, 0.3989], ["O", "1a", 0.27, 0.9886, 0.5147], ["O", "1a", 0.2714, 0.9939, 0.1529], ["O", "1a", 0.2735, 0.9972, 0.8393], ["O", "1a", 0.4049, 0.6701, 0.2818], ["O", "1a", 0.4076, 0.6797, 0.6058], ["O", "1a", 0.4126, 0.6804, 0.9711], ["O", "1a", 0.5659, 0.3088, 0.7206], ["O", "1a", 0.5841, 0.3254, 0.0629], ["O", "1a", 0.5898, 0.3346, 0.3908], ["O", "1a", 0.732, 0.003, 0.5195], ["O", "1a", 0.7397, 0.004, 0.1542], ["O", "1a", 0.7471, 0.0234, 0.8454], ["O", "1a", 0.9273, 0.6474, 0.2762], ["O", "1a", 0.942, 0.6698, 0.601], ["O", "1a", 0.9503, 0.6678, 0.9609]]}}, "values": {"formation_energy_eV_per_atom": -1.482, "energy_above_hull_meV_per_atom": 46, "band_gap_eV": 1.34, "gap_is_direct": true, "least_direct_gap_eV": 1.34, "density_g_per_cm3": 5.47, "volume_Å3_per_atom": 10.54, "magnetic_order": "antiferromagnetic", "kind_of_order_is_decided_in_this_method": true, "net_moment_μB_per_formula_unit": 0.0, "dimensions_of_bonding": 3, "is_polar": false, "nearest_neighbours_Å": {"Fe–O": 1.97}, "neighbours": {"Fe1, Fe3, Fe5 and Fe7": "6 O at 2.04 to 2.27 Å [FeO₆ octahedron, uneven bonds, angles 81 to 102°]", "Fe2": "6 O (2 at 2.04, 2 at 2.24 and 2 at 2.27 Å) [FeO₆ octahedron, uneven bonds, angles 80 to 100°]", "Fe4 and Fe6": "6 O at 1.97 to 2.13 Å [FeO₆ octahedron, angles 84 to 102°]", "Fe8": "6 O at 2.10 to 2.24 Å and 1 Fe at 2.90 Å [FeO₆ octahedron, angles 82 to 101°]", "Fe9": "6 O at 2.02 to 2.24 Å and 6 Fe at 2.90 to 3.08 Å [FeO₆ octahedron, uneven bonds, angles 83 to 106°]", "O1, O3, O4, O7, O8 and O9": "5 Fe at 1.97 to 2.27 Å", "O2 and O5": "6 Fe at 2.04 to 2.24 Å", "O6": "6 Fe at 2.04 to 2.26 Å"}, "lowest_mixture_of_other_formulas": [{"formula": "Fe3O4", "space_group": "Imma", "share_of_atoms": 0.926, "formation_energy_eV_per_atom": -1.65, "structure_is_from": "the Materials Project"}, {"formula": "Fe", "share_of_atoms": 0.073}], "energy_above_that_mixture_meV_per_atom": 46}, "notes_on_the_results": {"notes": ["The crystal's relaxation began in space group P1 with 34 atoms in the primitive cell, and ended within 0.03 Å of the higher symmetry of space group P-1.", "Through its 6 O, each Fe shares edges with 10 to 11 Fe, and corners with 3 to 6 Fe (Fe–O–Fe 165 to 177°).", "Started from a learned potential's guess instead, DFT ends with 4 of the 34 atoms over 0.15 Å from the places that are given, by up to 0.20 Å for O, in a cell that is strained by up to 2%, and with other spins. That is 104 meV higher for all 34 atoms together, though on another k-mesh.", "Another structure of this formula, one from the Materials Project in space group P-1 too but with its atoms arranged differently, lies 12 meV per atom above the crystal.", "The lowest calculated mixture of competing phases rests on the fitted energy of Fe, with which that metal's compounds are usually off by 0.1 eV for each of its atoms, and seldom by over 0.3. Alloys and other metal-rich compounds of Fe are left out in r²SCAN+U, and one of them might lower the mixture.", "Occupations of the d shells' natural orbitals, out of 1 for each spin, with U = 2.5 eV on Fe: Fe8, majority 1.00 × 3, 0.99 × 2 and minority 0.97, 0.14, 0.09, 0.04 × 2; Fe7, majority 1.00 × 2, 0.99 × 3 and minority 0.96, 0.15, 0.08, 0.05, 0.04; Fe6, majority 1.00 × 3, 0.99 × 2 and minority 0.29, 0.26, 0.10 × 2, 0.08; Fe4, majority 1.00 × 3, 0.99 × 2 and minority 0.28, 0.27, 0.11, 0.09, 0.08. Other sites are left out.", "The electrons with a U may settle in several states, and this is the lowest that a search found in this cell."]}, "run_times": {"relaxation_and_ground_state": ["The learned potential PET-OMat, first guess at the structure, which DFT may not use (34 atoms): 10 s on 4 vCPUs (Intel Xeon).", "r²SCAN+U single point, 5 runs (34 atoms, spin-polarised): from 83 s (32 k-points) to 4.2 min (24 k-points) on 4 vCPUs, summing to 16 min.", "r²SCAN+U single point, 123 runs: from 25 s (34 atoms, 60 k-points, light settings) to 9.4 min (68 atoms, 32 k-points, spin-polarised, light settings) on 16 vCPUs, summing to 5.2 h.", "r²SCAN+U single point (34 atoms, 144 k-points, spin-polarised): 13 s on one H100 GPU.", "r²SCAN+U search for the lowest filling of the orbitals, 2 runs (spin-polarised, light settings): 16 min (34 atoms, 8 k-points) and 16 min (68 atoms, 9 k-points) on 16 vCPUs (AMD EPYC).", "r²SCAN+U search for the lowest filling of the orbitals (34 atoms, 8 k-points, spin-polarised, light settings): 2.8 min on 4 vCPUs (AMD EPYC).", "r²SCAN+U relaxation, 7 runs (spin-polarised): from 2.5 min (34 atoms, 24 k-points, 8 steps) to 22 min (68 atoms, 60 k-points, 7 steps) on 16 vCPUs (AMD EPYC), summing to 67 min.", "r²SCAN+U relaxation, 2 runs (34 atoms, spin-polarised): 11 s (24 k-points, 10 steps) and 12 s (120 k-points, 2 steps) on one H100 GPU.", "r²SCAN+U relaxation (34 atoms, 30 k-points, spin-polarised, 17 steps): 20 min on 4 vCPUs (Intel Xeon 6975P-C).", "r²SCAN+U search for the lowest filling of the orbitals, with its SCF unconverged (34 atoms, 8 k-points, spin-polarised, light settings): 6.9 min on 4 vCPUs (AMD EPYC).", "r²SCAN+U single point (68 atoms, 9 k-points, spin-polarised, light settings): 17 min on 16 vCPUs (AMD EPYC).", "r²SCAN+U single point with band energies, 2 runs (68 atoms, 60 k-points, spin-polarised): 3.5 min (bands at 21 k-points) and 6.6 min (bands at 66 k-points) on 16 vCPUs (AMD EPYC).", "Together these used 120 vCPU-hours and 35 s of an H100."]}}